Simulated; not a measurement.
{"formula": "RhIr2Si2", "space_group": "P-3m1", "property": "Bader charges", "method": {"name": "r²SCAN, with Bader's analysis of the density", "program": "our DFT code", "known_error": "In our tests on over 100 crystals, our DFT code's and VASP's mean charges of an element differed by 0.01 e in the median, and by about 0.3 e at most, in perchlorates, where our DFT code's match a calculation with all the electrons."}, "notes": ["A Bader charge is not an oxidation state: in a salt it's usually smaller, and in an alloy it also counts how the atoms share the space.", "Our own script averages the atoms' charges, and gives any maximum of the density on a bond between two like atoms of a non-metal or metalloid to those atoms.", "Electrons between the atoms, as in an electride, count as an atom's unless the density has a maximum there.", "The values leave out spin–orbit coupling."], "structure": {"cell": {"a": 3.987, "c": 5.077}, "sites": [["Rh", "1a", 0, 0, 0], ["Ir", "2d", "1/3", "2/3", 0.3234], ["Si", "2d", "1/3", "2/3", 0.8002]], "relaxed_in": "r²SCAN", "starting_structure": "a calculated one from the Alexandria database"}, "values": {"mean_charges_e": {"Rh": -0.49, "Ir": -1.29, "Si": 1.53}, "mean_basin_volumes_Å3": {"Rh": 15.2, "Ir": 19.7, "Si": 7.7}}, "ground_state": {"method": "r²SCAN", "program": "our DFT code", "energy_above_hull_meV_per_atom": 0, "magnetic_order": "none"}, "run_times": {"this_property": ["Our DFT code, r²SCAN single point with Bader charges (5 atoms, 1,470 k-points): 23 s on 4 vCPUs (AMD EPYC)."]}}